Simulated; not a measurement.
{"formula": "K2CuF4", "space_group": "Cmce", "property": "surface energy and band edges", "of": {"face": "(1 0 0)", "termination": "F, with K at 0.15 Å beneath it as cut"}, "method": {"name": "r²SCAN on a slab, with HSE06 for the band edges that are marked so", "program": "dft", "known_error": "Magnets with a gap are untested, and on ten faces of other crystals ionisation energies were on average 0.8 eV too low in r²SCAN and 0.4 eV off in HSE06, and up to 1.7 and 1.1 too low."}, "notes": ["The slab was started in the crystal's magnetic order, and no other was tried at the face.", "The band edges are the crystal's own, and leave out the face's states in the gap.", "The moments are sizes, for each element's outermost atoms, however deep those lie. Each is within a sphere whose radius is about 0.4 of its atom's shortest bond, so a change in that bond at the face changes the value by that alone.", "The cut breaks 11.7 K–F (2.61 Å) bonds per nm², for the two new faces together.", "The slab's atoms weren't shaken in DFT, so any distortion that orders the orbitals at the face may have been missed. In our tests with a U on six faces whose ions have a choice of orbitals, shaking lowered two surface energies, by 12 and 23%.", "The slab is bare and stoichiometric. A learned potential (PET-OMat) chose its cut and starting positions, from which r²SCAN relaxed it, with its middle held. A reconstruction may have been missed.", "The remaining notes are on the crystal's structure and ground state.", "r²SCAN can choose the wrong magnetic order, or give one to a crystal that really has none."], "caution": "The crystal's structure or ground state is in some doubt; see the notes after the results.", "structure": {"cell": {"a": 12.695, "b": 5.835, "c": 5.835}, "sites": [["K", "8d", 0.3584, 0, 0], ["Cu", "4a", 0, 0, 0], ["F", "8d", 0.1531, 0, 0], ["F", "8f", 0, 0.2304, 0.2304]], "relaxed_in": "r²SCAN", "starting_structure": "a measured one from the Crystallography Open Database", "slab": {"atoms": 42, "thickness_A": 19.0, "surface_cell": {"a": 5.84, "b": 5.84, "gamma": 90.0}}}, "values": {"surface_energy_J_per_m2": 0.22, "ionisation_energy_eV": 4.18, "electron_affinity_eV": 2.77, "ionisation_energy_hse06_eV": 6.05, "electron_affinity_hse06_eV": 1.41, "gap_at_face_eV": 1.31, "filled_surface_states_above_valence_top_eV": 0.1, "tensile_surface_stress_averaged_over_directions_N_per_m": 0.4, "outer_atoms_move_out_from_slab_middle_A": {"F": -0.01}, "moment_within_spheres_of_topmost_atoms_μB": {"Cu": 0.76}, "their_moment_within_spheres_in_the_crystal_μB": {"Cu": 0.76}}, "ground_state": {"method": "r²SCAN", "program": "dft", "energy_above_hull_meV_per_atom": 0, "magnetic_order": "ferromagnetic", "kind_of_order_is_decided_in_this_method": false}, "notes_on_the_results": {"notes": ["The remaining notes are on the crystal's structure and ground state.", "The magnetic order is undecided, since the lowest states are too close to rank with confidence.", "Without a U, the gap in r²SCAN of a compound with moments on an open d shell can be several times too narrow."]}, "run_times": {"this_property": ["The learned potential PET-OMat, first guess at the structure, which DFT may not use (14 atoms): 9 s on 4 vCPUs (Intel Xeon).", "The learned potential PET-OMat, screening and relaxations of candidate slabs, 4 runs: from 56 s (at most 96 atoms, 1 face) to 4.1 min (at most 96 atoms, 13 faces) on 16 vCPUs (AMD EPYC), summing to 9.6 min.", "r²SCAN relaxation in a fixed cell, 6 runs (9 k-points, spin-polarised, cell with vacuum): from 16 s (28 atoms, 3 steps) to 55 s (28 atoms, 5 steps) on 16 vCPUs, summing to 3.0 min.", "r²SCAN single point, 6 runs (spin-polarised, cell with vacuum): from 16 s (28 atoms, 16 k-points) to 43 s (42 atoms, 12 k-points) on 16 vCPUs (AMD EPYC), summing to 2.9 min.", "r²SCAN single point, 6 runs (spin-polarised): from 9 s (14 atoms, 4×4×4 k-mesh) to 50 s (28 atoms, 9 k-points, cell with vacuum) on 4 vCPUs, summing to 2.7 min.", "r²SCAN single point with band energies, 3 runs (42 atoms, spin-polarised, cell with vacuum): from 46 s (16 k-points, bands at 28 k-points) to 1.8 min (16 k-points, bands at 26 k-points) on 16 vCPUs (AMD EPYC), summing to 4.2 min.", "r²SCAN single point with band energies (14 atoms, 36 k-points, bands at 1 k-point, spin-polarised): 11 s on 4 vCPUs (Intel Xeon).", "HSE06 single point with band energies (14 atoms, 36 k-points, bands at 5 k-points, spin-polarised): 26 s on 16 vCPUs (AMD EPYC).", "HSE06 single point, 3 runs (28 atoms, spin-polarised, cell with vacuum): from 73 s (6 k-points) to 82 s (9 k-points) on 16 vCPUs (AMD EPYC), summing to 3.9 min.", "Together these used 6.6 vCPU-hours.", "These runs were for 3 cuts of its faces together."]}}